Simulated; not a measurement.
{"formula": "Cs3P2Cl9", "space_group": "P-3m1", "property": "effective masses", "method": {"name": "r²SCAN+rVV10 without spin–orbit coupling or phonons, as the bare bands' conductivity masses, averaged over each edge's carriers at 300 K", "program": "The DFT code and BoltzTraP2 26.3.1", "known_error": "In our tests against HSE06 with spin–orbit coupling, r²SCAN's mean masses were 8% off for the electrons of 12 semiconductors and 13% off for the holes of nine, which were mostly too light."}, "notes": ["A carrier's mass is the harmonic mean over directions.", "The distance to the next band is the least at one k-point, among the states within 0.1 eV of the edge.", "Coordinates of k are in the reciprocal axes of the conventional cell.", "The remaining notes are on the crystal's structure and ground state.", "The gap of a halide in r²SCAN+rVV10 is typically 25 to 35% too narrow, by our tests."], "values": {"electron_mass_mₑ": 0.62, "electron_masses_by_direction_mₑ": {"in the ab plane": 0.65, "along c": 0.57}, "electron_density_of_states_mass_mₑ": 2.0, "effective_density_of_conduction_states_at_300_K_per_cm3": 7.1e+19, "conduction_bottom_at": "near k = (0, 0.23, 0.37)", "distance_to_the_next_conduction_band_eV": 0.1, "hole_mass_mₑ": 0.95, "hole_masses_by_direction_mₑ": {"in the ab plane": 1.4, "along c": 0.6}, "hole_density_of_states_mass_mₑ": 1.0, "effective_density_of_valence_states_at_300_K_per_cm3": 2.6e+19, "valence_top_at": "Γ", "distance_to_the_next_valence_band_eV": 1.47}, "structure": {"cell": {"a": 7.264, "c": 8.779}, "sites": [["Cs", "1a", 0, 0, 0], ["Cs", "2d", "1/3", "2/3", 0.3159], ["P", "2d", "1/3", "2/3", 0.8102], ["Cl", "3e", 0.5, 0, 0], ["Cl", "6i", 0.1846, 0.8154, 0.6728]], "relaxed_in": "r²SCAN+rVV10", "starting_structure": "a calculated one, made by putting other elements into a structure from the Materials Project or the Crystallography Open Database and relaxing it with the learned potential PET-OMat"}, "ground_state": {"method": "r²SCAN+rVV10", "program": "dft", "energy_above_hull_meV_per_atom": 0, "magnetic_order": "none"}, "run_times": {"this_property": ["r²SCAN+rVV10 single point with band energies, 5 runs (14 atoms, 36 k-points): from 15 s (bands at 24 k-points) to 35 s (bands at 320 k-points) on 16 vCPUs (Intel Xeon), summing to 2.0 min.", "r²SCAN+rVV10 single point with band energies, 2 runs (14 atoms, 36 k-points): 14 s (bands at 1 k-point) and 24 s (bands at 10 k-points) on 4 vCPUs (Intel Xeon).", "BoltzTraP2, band interpolation and Boltzmann transport (14 atoms, 4 bands, 394 irreducible k-points): 6 s on 4 vCPUs (AMD EPYC).", "Together these used 35 vCPU-minutes."]}}